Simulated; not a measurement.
{"series": "Mo(110) | 7 atomic planes of Ta-terminated rock-salt TaN(111) | another conductor", "what_changes": "that conductor, and with it the match of the lattices", "about": "These values are gathered from the members' own records, and the series may have further members that aren't given here. A pair of members is compared in the methods that have both. The methods disagree on it if two put it in opposite orders, each by more than any stated margin, and it's otherwise too close to tell if one is within that margin. Signs are counted likewise. A percentage is null where the mean size is within the margin. Agreement between methods doesn't show that they're right.", "quantities": [{"quantity": "the specific resistance at 300 K, in fΩ m²", "methods_and_checks": ["Landauer transmission at zero bias between perfect leads, by plane-wave DFT, with every method on one structure. The value is 1/G − (1/G₁ + 1/G₂)/2, where G₁ and G₂ are the ballistic conductances of the two leads alone. This method missed its lab check. On sharp joins of 27 pairs of elemental metals, the main method differed from the resistances measured in cold, mostly sputtered multilayers by a factor of 1.8 on average, with 16 too high, and several off by over threefold. A magnet counted by a quarter of the sum of its two spins' resistances. Without the 4 pairs that mix most in those samples the mean factor was 1.6. Where two pairs' measurements differ by over 75%, it ordered them rightly 83% of the time. Through a layer of h-BN it was many orders of magnitude under the one measurement, whose transferred sheet may not have been in clean contact. We found no usable measurement for a conducting liner, a residue or a compound's join."], "members": [{"member": "Cu(111)", "note": "10:9:12 cells of Mo:TaN:Cu, with their closest rows of metal atoms 0° and 29° apart and strains of up to 3.8%. Other forms, in r²SCAN: 2.83 (0.02 J/m² higher). These values are for the TaN's ideal Ta face. The lowest form that we found with N moved out from beneath such a face (3 N at the lower face and 3 N at the upper face, where each plane has 9 sites) is 0.52 J/m² lower in r²SCAN (5% of the two interfaces' summed works). Its resistance in fΩ m² is 3.1 in r²SCAN, 2.85 in PBEsol and 3.29 in LAK.", "r²SCAN": 2.95, "PBEsol": 2.81, "LAK": 3.05}, {"member": "Mo(110)", "note": "6:5:6 cells of Mo:TaN:Mo, with their closest rows of metal atoms 19° apart and strains of up to 0.9%. Other forms, in r²SCAN: 2.15 (0.04 J/m² higher). These values are for the TaN's ideal Ta face. The lowest form that we found with N moved out from beneath such a face (2 N at the lower face and 2 N at the upper face, where each plane has 5 sites) is 1.25 J/m² lower in r²SCAN (12% of the two interfaces' summed works). Its resistance in fΩ m² is 3.87 in r²SCAN, 3.63 in PBEsol and 3.99 in LAK.", "r²SCAN": 2.04, "PBEsol": 1.94, "LAK": 2.13}], "agreement": {"margin": 0.02, "all methods": {"on_each_member's_sign": {"agree": 2, "disagree": 0}, "on_each_pair's_order": {"agree": 1, "disagree": 0}}, "PBEsol against r²SCAN": {"on_each_member's_sign": {"agree": 2, "disagree": 0}, "on_each_pair's_order": {"agree": 1, "disagree": 0}, "mean_difference": -0.12, "mean_absolute_difference_as_percent_of_the_mean_size": 4.8, "mean_absolute_difference_in_changes_between_members_as_percent_of_their_mean_size": 4.4}, "LAK against r²SCAN": {"on_each_member's_sign": {"agree": 2, "disagree": 0}, "on_each_pair's_order": {"agree": 1, "disagree": 0}, "mean_difference": 0.095, "mean_absolute_difference_as_percent_of_the_mean_size": 3.8, "mean_absolute_difference_in_changes_between_members_as_percent_of_their_mean_size": 1.1}}}, {"quantity": "the work of adhesion (the least, where several interfaces were parted), in J/m²", "methods_and_checks": ["Plane-wave DFT, at 0 K, with the other methods as single points. Works of adhesion missed our lab check, on 12 similar pairs, nearly all with Cu. Clean cells at 0 K differed from the measurements, most of which were made hot, by 99% of their size on average (10 too high)."], "members": [{"member": "Cu(111)", "note": "10:9:12 cells of Mo:TaN:Cu, with their closest rows of metal atoms 0° and 29° apart and strains of up to 3.8%. These values are for the TaN's ideal Ta face. The lowest form that we found with N moved out from beneath such a face (3 N at the lower face and 3 N at the upper face, where each plane has 9 sites) is 0.52 J/m² lower in r²SCAN (5% of the two interfaces' summed works). Parting that form where it has such N takes 4.36 and 2.51 J/m² in r²SCAN, counted to bare TaN that keeps the moved N, and not to the ideal bare face, which mostly lies higher.", "r²SCAN": 3.97, "PBEsol": 4.16, "RPBE": 3.21}, {"member": "Mo(110)", "note": "6:5:6 cells of Mo:TaN:Mo, with their closest rows of metal atoms 19° apart and strains of up to 0.9%. These values are for the TaN's ideal Ta face. The lowest form that we found with N moved out from beneath such a face (2 N at the lower face and 2 N at the upper face, where each plane has 5 sites) is 1.25 J/m² lower in r²SCAN (12% of the two interfaces' summed works). Parting that form where it has such N takes 3.90 J/m² in r²SCAN, counted to bare TaN that keeps the moved N, and not to the ideal bare face, which mostly lies higher.", "r²SCAN": 5.21, "PBEsol": 5.42, "RPBE": 4.58}], "agreement": {"margin": 0.05, "all methods": {"on_each_member's_sign": {"agree": 2, "disagree": 0}, "on_each_pair's_order": {"agree": 1, "disagree": 0}}, "PBEsol against r²SCAN": {"on_each_member's_sign": {"agree": 2, "disagree": 0}, "on_each_pair's_order": {"agree": 1, "disagree": 0}, "mean_difference": 0.2, "mean_absolute_difference_as_percent_of_the_mean_size": 4.4, "mean_absolute_difference_in_changes_between_members_as_percent_of_their_mean_size": 1.6}, "RPBE against r²SCAN": {"on_each_member's_sign": {"agree": 2, "disagree": 0}, "on_each_pair's_order": {"agree": 1, "disagree": 0}, "mean_difference": -0.695, "mean_absolute_difference_as_percent_of_the_mean_size": 15.1, "mean_absolute_difference_in_changes_between_members_as_percent_of_their_mean_size": 10.5}}}]}